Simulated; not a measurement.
{"formula": "Rb2BiMoO4(PO4)", "space_group": "Ibca", "property": "band gap under pressure", "method": {"name": "r²SCAN, from cells of slightly less and more volume with the shape and atoms relaxed, at 0 K", "program": "dft", "known_error": "In our tests of r²SCAN on nine mostly stiff crystals without moments, the gap's dE/d ln V was on average 1.0 eV from the measured one and its dE/dP 7 meV per GPa, though a soft crystal's error per GPa can be many times that."}, "notes": ["The slopes leave out spin–orbit coupling, which can change them.", "The remaining notes are on the crystal's structure and ground state.", "With spin–orbit coupling a gap in r²SCAN is usually too narrow, so it needn't be nearer the real one than the gap without."], "caution": "Some of these results are doubtful; see the notes after them.", "values": {"gap_slope_with_pressure_meV_per_GPa": -30.2, "gap_slope_with_log_volume_eV": 1.5, "least_direct_gap_slope_with_log_volume_eV": null, "hydrostatic_bulk_modulus_GPa": 49.5}, "structure": {"cell": {"a": 7.096, "b": 12.512, "c": 20.505}, "sites": [["Rb", "16f", 0.0352, 0.0829, 0.1572], ["Bi", "8d", 0.25, 0.3313, 0], ["Mo", "8e", 0, 0.25, 0.3371], ["P", "8d", 0.25, 0.0728, 0], ["O", "16f", 0.0604, 0.1397, 0.7885], ["O", "16f", 0.0814, 0.15, 0.0101], ["O", "16f", 0.2012, 0.2175, 0.3859], ["O", "16f", 0.224, 0.0008, 0.5594]], "relaxed_in": "r²SCAN", "starting_structure": "a calculated one from the Materials Project"}, "ground_state": {"method": "r²SCAN", "program": "dft", "energy_above_hull_meV_per_atom": 0, "band_gap_eV": 3.88, "band_gap_with_spin_orbit_eV": 3.61, "magnetic_order": "none"}, "notes_on_the_results": {"notes": ["With 2% less and more volume (steps of 0.02 in ln V), and the shape and atoms relaxed, the pressure changes by +1.06 and −0.92 GPa, which is a bulk modulus of 49.5 GPa. Each 1% of volume changes a by 0.26%, b by 0.26% and c by 0.47%.", "The r²SCAN gap changes by −31 meV when squeezed and by +28 meV when stretched, so dE/d ln V is 1.50 eV and dE/dP is −30.2 meV per GPa.", "The least direct gap changes by −39 meV when squeezed and by +27 meV when stretched. Those make no single slope. The squeezed side alone gives a dE/d ln V of 1.95 eV and the stretched side 1.37, and neither counts as a result.", "The remaining notes are on the crystal's structure and ground state.", "The ground state's band edges weren't searched for again with spin–orbit coupling, so its gap with that may be too wide.", "Without spin–orbit coupling, a wide gap in r²SCAN of an oxide of Bi is typically within about 10% of the measured edge of absorption."]}, "run_times": {"this_property": ["r²SCAN relaxation in a fixed cell, 6 runs (52 atoms, 48 k-points): from 44 s to 1.8 min (both of those: 7 steps) on 16 vCPUs, summing to 6.3 min.", "r²SCAN single point with band energies, 3 runs (52 atoms, 16 k-points, bands at 24 k-points): 24 to 35 s each on 16 vCPUs (Intel Xeon), summing to 93 s.", "Together these used 2.1 vCPU-hours."]}}